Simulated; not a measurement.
{"material": "amorphous Hf₉₀Al₁₀ oxynitride with 45% N", "nominal_atomic_percent": {"Al": 3.86, "Hf": 34.72, "N": 27.64, "O": 33.78}, "how_its_cells_were_made": "The learned potential PET-MAD-S 1.6 cooled 6 melts of about 101 atoms (starting temperature 4300 to 4500 K) at 94 to 300 K/ps, with its pressure corrected to DFT's, to 45% of their starting temperature, and then to 300 K in a few ps. VASP, in r²SCAN+rVV10 without spin, then relaxed each glass's atoms and volume at 0 K. Springs kept the hot anions from pairing. So fast a quench leaves more disorder than a real glass has, and the composition may really crystallise or unmix.", "cells": 6, "density": {"method": "The volume that VASP's r²SCAN+rVV10 gave after the learned potential's quench.", "known_error": "It was 4% from the measured density (root mean square) in 45 oxide glasses and dense films.", "g_per_cm3": 9.44}, "thermal_conductivity": {"method": "Calculated by the harmonic theory of Allen and Feldman, in r²SCAN+rVV10 without spin, by our plane-wave PAW DFT code. That relaxed each cell's atoms again at its volume, to 0.003 eV/Å, and found its force constants by perturbation theory, at 500 eV and Γ. They were interpolated to 4×4×4 wavevectors, with the long-ranged forces of the Born charges. A mode's diffusivity sums its couplings to the others by the heat flux, and we gave that sum's delta function a Gaussian's standard deviation of 1.1 to 1.2 meV, which is four spacings of the lower half of the modes. The modes have Bose–Einstein statistics, and the structure is frozen at every temperature. Anharmonicity, the long free paths of sound waves, any electrons' heat and a film's interfaces are left out.", "known_error": "It usually reads low, and it failed its check on films. For about 55 bulk oxide glasses at room temperature, it gave a median 0.8 of the measured value, and 0.65 to 1.1 for eight in ten. About a quarter of those were measured as diffusivities, which we multiplied by our own heat capacities. For 19 oxide and nitride films the median was 0.8 too, but that range was 0.5 to 1.6, and it predicted the changes between one laboratory's films no better than assuming none. In–Zn and In–Ga–Zn oxides read 0.45 to 0.75, and no oxide of Hf or Zr could be checked. Other temperatures are nearly unchecked, and the cold values can be much lower still, as Si₃N₄'s was at 100 K.", "numerical_tests": "In tests on three to fourteen oxide cells each, other k-points, a higher cutoff or HSE06 moved the value at 300 K by under 2%. Twice the atoms moved Al₂O₃'s by 2%, and SiO₂'s by −1 ± 8%. VASP's force constants, with our own sum, agreed within 3% in two cells.", "at_300_k_w_per_m_k": 0.788, "its_standard_error_over_the_cells": 0.009, "by_cell_at_300_k_w_per_m_k": {"1": 0.744, "2": 0.805, "3": 0.804, "4": 0.787, "5": 0.801, "6": 0.787}, "thermal_diffusivity_at_300_k_mm2_per_s": 0.324, "by_temperature_w_per_m_k": {"100 K": 0.395, "150 K": 0.534, "200 K": 0.644, "250 K": 0.727, "300 K": 0.788, "400 K": 0.866, "500 K": 0.911, "600 K": 0.938}}, "minimum_thermal_conductivity": {"method": "Cahill and Pohl's formula, for comparison, with the speeds of sound from Voigt's averages of VASP's r²SCAN+rVV10 elastic constants. For those a learned potential proposed how the ions follow a strain.", "known_error": "For about 75 oxides and nitrides, the value at 300 K was a median 1.0 times the measured one, and 0.7 to 1.6 for eight in ten. Such cells' Young's moduli average about a fifth under the measured ones, so the speeds are probably a tenth low.", "longitudinal_and_transverse_speeds_km_per_s": [4.96, 2.54], "at_300_k_w_per_m_k": 0.92, "at_high_temperature_w_per_m_k": 1.0}, "thermodynamics": {"method": "Our harmonic sums over the same r²SCAN+rVV10 modes of our DFT code, at constant volume.", "known_error": "They weren't checked against measurements. They leave out anharmonicity, expansion, the glass transition and the configurational entropy.", "heat_capacity_j_per_g_k": {"100 K": 0.111, "150 K": 0.162, "200 K": 0.202, "250 K": 0.234, "300 K": 0.257, "400 K": 0.288, "500 K": 0.305, "600 K": 0.316}, "vibrational_entropy_at_300_k_j_per_k_and_mole_of_atoms": 20.3, "zero_point_energy_mev_per_atom": 69.6}, "vibrations": {"method": "Our sums over the same harmonic r²SCAN+rVV10 modes and Allen–Feldman diffusivities of our DFT code, with the cells pooled. A participation ratio is 1 where all atoms share a mode's energy equally.", "known_error": "They weren't checked against measurements. In four cells of various glasses, VASP's wavenumbers agreed within about 5 cm⁻¹ (root mean square). So small a cell describes the lowest band poorly, and overstates a localised mode's participation ratio.", "columns": ["per cent of the modes", "their mean diffusivity in mm²/s", "per cent of the conductivity at 300 K", "their mean participation ratio at Γ", "per cent of the infrared intensity at Γ, by the Born charges of every cell"], "by_wavenumber_per_cm": {"0 to 50": [1.7, 0.841, 5.9, 0.19, 0.1], "50 to 100": [9.0, 0.453, 16.7, 0.24, 0.7], "100 to 150": [11.4, 0.367, 16.8, 0.25, 1.5], "150 to 200": [8.9, 0.321, 11.2, 0.29, 2.5], "200 to 250": [7.7, 0.222, 6.4, 0.3, 5.1], "250 to 300": [5.3, 0.218, 4.1, 0.26, 9.4], "300 to 350": [5.8, 0.275, 5.4, 0.28, 12.2], "350 to 400": [5.9, 0.299, 5.6, 0.29, 11.6], "400 to 450": [6.1, 0.317, 5.7, 0.3, 12.4], "450 to 500": [6.6, 0.312, 5.6, 0.3, 10.5], "500 to 550": [6.9, 0.287, 4.9, 0.29, 11.1], "550 to 600": [5.4, 0.284, 3.5, 0.27, 7.2], "600 to 650": [4.5, 0.273, 2.5, 0.25, 4.8], "650 to 700": [4.0, 0.307, 2.3, 0.26, 3.5], "700 to 750": [3.9, 0.288, 1.9, 0.24, 2.4], "750 to 800": [3.2, 0.215, 1.0, 0.17, 1.7], "800 to 850": [2.3, 0.14, 0.4, 0.11, 1.6], "850 to 900": [1.1, 0.087, 0.1, 0.05, 1.2], "900 to 950": [0.3, 0.064, 0.0, 0.02, 0.4], "950 to 1000": [0.1, 0.028, 0.0, 0.02, 0.1]}}, "dielectric_response": {"method": "Perturbation theory in r²SCAN+rVV10 by our DFT code, on a shifted 2×2×2 mesh, with the ions' part from the harmonic modes at Γ. One soft mode can dominate that part in a cell, so these are medians over every cell.", "known_error": "These weren't themselves checked against measurements. In 356 oxide cells both constants were a median 2% above those of a method in VASP, whose static constant erred by about 25% against measured oxides. That one was 1.6 to 1.8 times too high for five of nine films with much La or Zr, and only 0.4 to 0.6 of the four highest measured constants, those of Nb₂O₅, SrTa₂O₆, LaLuO₃ and a bismuth borate.", "electronic_dielectric_constant": 5.66, "static_dielectric_constant": 23.8, "mean_born_charges_e": {"Al": 2.88, "Hf": 4.86, "N": -3.24, "O": -2.67}}, "notes_on_the_results": {"remarks": ["1 of the 6 melts showed Bragg peaks at first, and ended amorphous only when cooled again, faster."]}, "run_times": ["r²SCAN+rVV10 relaxation, perturbation theory with a field and Allen–Feldman sums in our DFT code, 6 runs (99 to 101 atoms): 901 to 1,344 s each on 16 vCPUs (AMD EPYC)."]}